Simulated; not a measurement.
{"series": "Binding of C₂H₂N₃⁻, to give M(II) with 1 × 1,2,4-triazole, at a net charge of +1", "what_changes": "the element M", "about": "These values are gathered from the members' own records, and the series may have further members that aren't given here. A pair of members is compared in the methods that have both. The methods disagree on it if two put it in opposite orders, each by more than any stated margin, and it's otherwise too close to tell if one is within that margin. Signs are counted likewise. A percentage is null where the mean size is within the margin. Agreement between methods doesn't show that they're right.", "quantities": [{"quantity": "log₁₀ K of binding, with 12 outer waters", "methods_and_checks": ["Single points in def2-TZVPD and SMD water, with any CCSD(T) in a local approximation (DLPNO) and near its basis limit, on B3LYP-D4's structures and vibrations of the lowest forms that a learned potential proposed, at 25 °C. Any CCSD(T) has ωB97M-V's outer waters. All methods share their arrangements, which scatter by about 6 kJ/mol a solute, so small differences between members may be chance. Against 553 binding constants that were measured, or follow from measured constants, ωB97M-V's values with 12 outer waters were 2.5 powers of ten off on average (50% of their mean size), with a mean error of +1.8. The other methods' average misses were: PBE0-D3(BJ) 3.3, r²SCAN-D4 2.9, CCSD(T) 2.5 (on 131). Between like-charged cases that differ only in the ion or the ligand, the 2741 changes were off by 67% of their measured mean size, and 92% of the 1754 of a power of ten or more had the right sign. Within one oxidation state, the 2708 changes were off by 67% of their measured mean size, and 92% of the 1736 of a power of ten or more had the right sign. The check of ωB97M-V, whose marks were 2 powers of ten, 50% and 85%, was missed."], "members": [{"member": "Mn", "note": "[Mn(H₂O)₆]²⁺ + C₂H₂N₃⁻ ⇌ [Mn(C₂H₂N₃)(H₂O)₅]⁺ + H₂O.", "ωB97M-V": 3.6, "PBE0-D3(BJ)": 4.0, "r²SCAN-D4": 3.8}, {"member": "Fe", "note": "[Fe(H₂O)₆]²⁺ + C₂H₂N₃⁻ ⇌ [Fe(C₂H₂N₃)(H₂O)₅]⁺ + H₂O.", "ωB97M-V": 4.8, "PBE0-D3(BJ)": 5.5, "r²SCAN-D4": 5.3}, {"member": "Co", "note": "[Co(H₂O)₆]²⁺ + C₂H₂N₃⁻ ⇌ [Co(C₂H₂N₃)(H₂O)₅]⁺ + H₂O.", "ωB97M-V": 6.0, "PBE0-D3(BJ)": 7.0, "r²SCAN-D4": 6.8}, {"member": "Ni", "note": "[Ni(H₂O)₆]²⁺ + C₂H₂N₃⁻ ⇌ [Ni(C₂H₂N₃)(H₂O)₅]⁺ + H₂O.", "ωB97M-V": 8.5, "PBE0-D3(BJ)": 9.2, "r²SCAN-D4": 9.2}, {"member": "Cu", "note": "[Cu(H₂O)₆]²⁺ + C₂H₂N₃⁻ ⇌ [Cu(C₂H₂N₃)(H₂O)₅]⁺ + H₂O.", "ωB97M-V": 8.3, "PBE0-D3(BJ)": 9.2, "r²SCAN-D4": 9.0}, {"member": "Zn", "note": "[Zn(H₂O)₆]²⁺ + C₂H₂N₃⁻ ⇌ [Zn(C₂H₂N₃)(H₂O)₅]⁺ + H₂O.", "ωB97M-V": 4.9, "PBE0-D3(BJ)": 5.7, "r²SCAN-D4": 5.2, "CCSD(T)": 4.9}, {"member": "Ru", "note": "[Ru(H₂O)₆]²⁺ + C₂H₂N₃⁻ ⇌ [Ru(C₂H₂N₃)(H₂O)₅]⁺ + H₂O. Its record lists a doubt.", "ωB97M-V": 12.1, "PBE0-D3(BJ)": 14.3, "r²SCAN-D4": 15.4, "CCSD(T)": 12.8}, {"member": "Pd", "note": "[Pd(H₂O)₄]²⁺ + C₂H₂N₃⁻ ⇌ [Pd(C₂H₃N₃)(OH)(H₂O)₂]⁺ + H₂O. Its record lists a doubt.", "ωB97M-V": 13.8, "PBE0-D3(BJ)": 14.9, "r²SCAN-D4": 14.8, "CCSD(T)": 15.7}, {"member": "Cd", "note": "[Cd(H₂O)₇]²⁺ + C₂H₂N₃⁻ ⇌ [Cd(C₂H₂N₃)(H₂O)₅]⁺ + 2 H₂O.", "ωB97M-V": 5.8, "PBE0-D3(BJ)": 7.7, "r²SCAN-D4": 6.3, "CCSD(T)": 6.7}, {"member": "Sn", "note": "[Sn(H₂O)₅]²⁺ + C₂H₂N₃⁻ ⇌ [Sn(C₂H₃N₃)(OH)(H₂O)₂]⁺ + 2 H₂O.", "ωB97M-V": 10.0, "PBE0-D3(BJ)": 10.6, "r²SCAN-D4": 10.2, "CCSD(T)": 11.5}, {"member": "Pt", "note": "[Pt(H₂O)₄]²⁺ + C₂H₂N₃⁻ ⇌ [Pt(C₂H₃N₃)(OH)(H₂O)₂]⁺ + H₂O.", "ωB97M-V": 17.5, "PBE0-D3(BJ)": 18.8, "r²SCAN-D4": 18.3, "CCSD(T)": 19.1}, {"member": "Hg", "note": "[Hg(H₂O)₆]²⁺ + C₂H₂N₃⁻ ⇌ [Hg(C₂H₃N₃)(OH)(H₂O)₂]⁺ + 3 H₂O.", "ωB97M-V": 10.5, "PBE0-D3(BJ)": 14.3, "r²SCAN-D4": 12.4}, {"member": "Pb", "note": "[Pb(H₂O)₆]²⁺ + C₂H₂N₃⁻ ⇌ [Pb(C₂H₂N₃)(H₂O)₄]⁺ + 2 H₂O.", "ωB97M-V": 3.6, "PBE0-D3(BJ)": 3.9, "r²SCAN-D4": 3.2}], "agreement": {"margin": 0.5, "all methods": {"on_each_member's_sign": {"agree": 13, "disagree": 0}, "on_each_pair's_order": {"agree": 71, "disagree": 1, "too_close_to_tell": 6}}, "PBE0-D3(BJ) against ωB97M-V": {"on_each_member's_sign": {"agree": 13, "disagree": 0}, "on_each_pair's_order": {"agree": 72, "disagree": 0, "too_close_to_tell": 6}, "mean_difference": 1.21, "mean_absolute_difference_as_percent_of_the_mean_size": 14.4, "mean_absolute_difference_in_changes_between_members_as_percent_of_their_mean_size": 19.9}, "r²SCAN-D4 against ωB97M-V": {"on_each_member's_sign": {"agree": 13, "disagree": 0}, "on_each_pair's_order": {"agree": 72, "disagree": 1, "too_close_to_tell": 5}, "mean_difference": 0.808, "mean_absolute_difference_as_percent_of_the_mean_size": 10.3, "mean_absolute_difference_in_changes_between_members_as_percent_of_their_mean_size": 18.9}, "CCSD(T) against ωB97M-V": {"on_each_member's_sign": {"agree": 6, "disagree": 0}, "on_each_pair's_order": {"agree": 15, "disagree": 0}, "mean_difference": 1.1, "mean_absolute_difference_as_percent_of_the_mean_size": 10.3, "mean_absolute_difference_in_changes_between_members_as_percent_of_their_mean_size": 14.4}}}, {"quantity": "log₁₀ K of binding, with no outer waters", "methods_and_checks": ["Single points in def2-TZVPD and SMD water, with any CCSD(T) in a local approximation (DLPNO) and near its basis limit, on B3LYP-D4's structures and vibrations of the lowest forms that a learned potential proposed, at 25 °C. Each species' form was chosen by ωB97M-V, allowing for outer waters, and so needn't be its lowest without them, or in another method. Against 553 binding constants that were measured, or follow from measured constants, ωB97M-V's values with no outer waters were 9.3 powers of ten off on average (185% of their mean size), with a mean error of +9.3. The other methods' average misses were: PBE0-D3(BJ) 10.0, r²SCAN-D4 10.1, LC-ωPBE-D3(BJ) 10.4, CCSD(T) 9.1 (on 188). Between like-charged cases that differ only in the ion or the ligand, the 2741 changes were off by 121% of their measured mean size, and 93% of the 1754 of a power of ten or more had the right sign. Within one oxidation state, the 2708 changes were off by 120% of their measured mean size, and 93% of the 1736 of a power of ten or more had the right sign. The check of ωB97M-V, whose marks were 2 powers of ten, 50% and 85%, was missed."], "members": [{"member": "Mn", "note": "[Mn(H₂O)₆]²⁺ + C₂H₂N₃⁻ ⇌ [Mn(C₂H₂N₃)(H₂O)₅]⁺ + H₂O.", "ωB97M-V": 7.8, "PBE0-D3(BJ)": 9.0, "r²SCAN-D4": 8.7, "LC-ωPBE-D3(BJ)": 9.0}, {"member": "Fe", "note": "[Fe(H₂O)₆]²⁺ + C₂H₂N₃⁻ ⇌ [Fe(C₂H₂N₃)(H₂O)₅]⁺ + H₂O.", "ωB97M-V": 8.1, "PBE0-D3(BJ)": 9.4, "r²SCAN-D4": 9.1, "LC-ωPBE-D3(BJ)": 9.5}, {"member": "Co", "note": "[Co(H₂O)₆]²⁺ + C₂H₂N₃⁻ ⇌ [Co(C₂H₂N₃)(H₂O)₅]⁺ + H₂O.", "ωB97M-V": 9.3, "PBE0-D3(BJ)": 10.5, "r²SCAN-D4": 10.3, "LC-ωPBE-D3(BJ)": 10.7}, {"member": "Ni", "note": "[Ni(H₂O)₆]²⁺ + C₂H₂N₃⁻ ⇌ [Ni(C₂H₂N₃)(H₂O)₅]⁺ + H₂O.", "ωB97M-V": 10.6, "PBE0-D3(BJ)": 11.9, "r²SCAN-D4": 11.8, "LC-ωPBE-D3(BJ)": 12.4}, {"member": "Cu", "note": "[Cu(H₂O)₆]²⁺ + C₂H₂N₃⁻ ⇌ [Cu(C₂H₂N₃)(H₂O)₅]⁺ + H₂O.", "ωB97M-V": 12.8, "PBE0-D3(BJ)": 14.1, "r²SCAN-D4": 14.6, "LC-ωPBE-D3(BJ)": 14.8}, {"member": "Zn", "note": "[Zn(H₂O)₆]²⁺ + C₂H₂N₃⁻ ⇌ [Zn(C₂H₂N₃)(H₂O)₅]⁺ + H₂O.", "ωB97M-V": 8.5, "PBE0-D3(BJ)": 9.6, "r²SCAN-D4": 9.1, "LC-ωPBE-D3(BJ)": 9.8, "CCSD(T)": 8.5}, {"member": "Ru", "note": "[Ru(H₂O)₆]²⁺ + C₂H₂N₃⁻ ⇌ [Ru(C₂H₂N₃)(H₂O)₅]⁺ + H₂O. Its record lists a doubt.", "ωB97M-V": 15.5, "PBE0-D3(BJ)": 18.3, "r²SCAN-D4": 19.0, "LC-ωPBE-D3(BJ)": 17.3, "CCSD(T)": 16.2}, {"member": "Pd", "note": "[Pd(H₂O)₄]²⁺ + C₂H₂N₃⁻ ⇌ [Pd(C₂H₃N₃)(OH)(H₂O)₂]⁺ + H₂O. Its record lists a doubt.", "ωB97M-V": 23.5, "PBE0-D3(BJ)": 26.0, "r²SCAN-D4": 26.9, "LC-ωPBE-D3(BJ)": 25.8, "CCSD(T)": 25.4}, {"member": "Cd", "note": "[Cd(H₂O)₇]²⁺ + C₂H₂N₃⁻ ⇌ [Cd(C₂H₂N₃)(H₂O)₅]⁺ + 2 H₂O.", "ωB97M-V": 9.3, "PBE0-D3(BJ)": 11.4, "r²SCAN-D4": 9.5, "LC-ωPBE-D3(BJ)": 11.7, "CCSD(T)": 10.2}, {"member": "Sn", "note": "[Sn(H₂O)₅]²⁺ + C₂H₂N₃⁻ ⇌ [Sn(C₂H₃N₃)(OH)(H₂O)₂]⁺ + 2 H₂O.", "ωB97M-V": 15.2, "PBE0-D3(BJ)": 16.4, "r²SCAN-D4": 15.9, "LC-ωPBE-D3(BJ)": 18.2, "CCSD(T)": 16.7}, {"member": "Pt", "note": "[Pt(H₂O)₄]²⁺ + C₂H₂N₃⁻ ⇌ [Pt(C₂H₃N₃)(OH)(H₂O)₂]⁺ + H₂O.", "ωB97M-V": 27.2, "PBE0-D3(BJ)": 29.8, "r²SCAN-D4": 30.4, "LC-ωPBE-D3(BJ)": 29.6, "CCSD(T)": 28.8}, {"member": "Hg", "note": "[Hg(H₂O)₆]²⁺ + C₂H₂N₃⁻ ⇌ [Hg(C₂H₃N₃)(OH)(H₂O)]⁺ + 4 H₂O.", "ωB97M-V": 21.8, "PBE0-D3(BJ)": 26.0, "r²SCAN-D4": 23.2, "LC-ωPBE-D3(BJ)": 27.2, "CCSD(T)": 27.7}, {"member": "Pb", "note": "[Pb(H₂O)₆]²⁺ + C₂H₂N₃⁻ ⇌ [Pb(C₂H₂N₃)(H₂O)₃]⁺ + 3 H₂O.", "ωB97M-V": 9.2, "PBE0-D3(BJ)": 10.9, "r²SCAN-D4": 9.5, "LC-ωPBE-D3(BJ)": 11.6, "CCSD(T)": 10.2}], "agreement": {"margin": 0.5, "all methods": {"on_each_member's_sign": {"agree": 13, "disagree": 0}, "on_each_pair's_order": {"agree": 65, "disagree": 4, "too_close_to_tell": 9}}, "PBE0-D3(BJ) against ωB97M-V": {"on_each_member's_sign": {"agree": 13, "disagree": 0}, "on_each_pair's_order": {"agree": 70, "disagree": 0, "too_close_to_tell": 8}, "mean_difference": 1.88, "mean_absolute_difference_as_percent_of_the_mean_size": 13.7, "mean_absolute_difference_in_changes_between_members_as_percent_of_their_mean_size": 13.6}, "r²SCAN-D4 against ωB97M-V": {"on_each_member's_sign": {"agree": 13, "disagree": 0}, "on_each_pair's_order": {"agree": 67, "disagree": 0, "too_close_to_tell": 11}, "mean_difference": 1.48, "mean_absolute_difference_as_percent_of_the_mean_size": 10.7, "mean_absolute_difference_in_changes_between_members_as_percent_of_their_mean_size": 17.9}, "LC-ωPBE-D3(BJ) against ωB97M-V": {"on_each_member's_sign": {"agree": 13, "disagree": 0}, "on_each_pair's_order": {"agree": 71, "disagree": 1, "too_close_to_tell": 6}, "mean_difference": 2.22, "mean_absolute_difference_as_percent_of_the_mean_size": 16.1, "mean_absolute_difference_in_changes_between_members_as_percent_of_their_mean_size": 15.1}, "CCSD(T) against ωB97M-V": {"on_each_member's_sign": {"agree": 8, "disagree": 0}, "on_each_pair's_order": {"agree": 25, "disagree": 1, "too_close_to_tell": 2}, "mean_difference": 1.69, "mean_absolute_difference_as_percent_of_the_mean_size": 10.4, "mean_absolute_difference_in_changes_between_members_as_percent_of_their_mean_size": 20.8}}}, {"quantity": "the product's shortest bond from the centre to that ligand, in Å", "methods_and_checks": ["B3LYP-D4 in C-PCM water, with no outer waters. Each species' form was chosen by ωB97M-V, allowing for outer waters, and so needn't be its lowest without them, or in another method."], "members": [{"member": "Mn", "note": "In [Mn(C₂H₂N₃)(H₂O)₅]⁺.", "B3LYP-D4": 2.159}, {"member": "Fe", "note": "In [Fe(C₂H₂N₃)(H₂O)₅]⁺.", "B3LYP-D4": 2.089}, {"member": "Co", "note": "In [Co(C₂H₂N₃)(H₂O)₅]⁺.", "B3LYP-D4": 2.051}, {"member": "Ni", "note": "In [Ni(C₂H₂N₃)(H₂O)₅]⁺.", "B3LYP-D4": 2.021}, {"member": "Cu", "note": "In [Cu(C₂H₂N₃)(H₂O)₅]⁺.", "B3LYP-D4": 1.948}, {"member": "Zn", "note": "In [Zn(C₂H₂N₃)(H₂O)₅]⁺.", "B3LYP-D4": 2.038}, {"member": "Ru", "note": "In [Ru(C₂H₂N₃)(H₂O)₅]⁺.", "B3LYP-D4": 2.025}, {"member": "Pd", "note": "In [Pd(C₂H₃N₃)(OH)(H₂O)₂]⁺.", "B3LYP-D4": 1.992}, {"member": "Cd", "note": "In [Cd(C₂H₂N₃)(H₂O)₅]⁺.", "B3LYP-D4": 2.225}, {"member": "Sn", "note": "In [Sn(C₂H₃N₃)(OH)(H₂O)₂]⁺.", "B3LYP-D4": 2.382}, {"member": "Pt", "note": "In [Pt(C₂H₃N₃)(OH)(H₂O)₂]⁺.", "B3LYP-D4": 1.99}, {"member": "Hg", "note": "In [Hg(C₂H₃N₃)(OH)(H₂O)]⁺.", "B3LYP-D4": 2.066}, {"member": "Pb", "note": "In [Pb(C₂H₂N₃)(H₂O)₃]⁺.", "B3LYP-D4": 2.399}]}]}